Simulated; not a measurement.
{"formula": "Nb2PS10", "space_group": "P2_12_12", "property": "point defect", "of": {"defect": "S vacancy", "site": ["S", "4c", 0.1704, 0.1074, 0.596]}, "method": {"name": "DD-RSH-CAM supercell at one k-point, with the atoms held where r²SCAN+rVV10 left them after a search in PBEsol, and corrected for its size", "program": "VASP 6.6.1, with our DFT code for the band gap and the permittivities, and pydefect 0.10.1 for the correction", "known_error": "Seven anion vacancies' levels were 0.2 eV from measured ones on average."}, "notes": ["VASP then ran DD-RSH-CAM on four of the defect's structures and on the perfect cell, with the atoms held. Those are the states that were stable in r²SCAN or might become so, and the hybrid hasn't tested any other charge. The valence-band top is the perfect cell's highest level, moved by r²SCAN's step from its k-point to the true top, and the gap of 3.0 eV is DD-RSH-CAM's by our DFT code. DD-RSH-CAM's share of exact exchange falls from 100% at short range to 19% at long range, which is the inverse of the crystal's electronic permittivity, and is half way between at 0.4 Å. Where a band edge is made of d levels whose shell isn't full, DD-RSH-CAM's gap can be far too wide: by 1 to 3 eV in the monoxides from MnO to NiO (Liu et al., 2020, J. Phys.: Condens. Matter 32, 015502). In our tests it is 0.7 eV too wide in TiO₂, whose shell is empty, and in LiCoO₂, whose cobalt has no moment, it is 6.5 eV where HSE06 gives 4.2.", "The remaining notes are on the crystal's structure and ground state.", "The gap in r²SCAN+rVV10 is typically 20 to 30% too narrow, by our tests."], "caution": "Some of these results are doubtful; see the notes after them.", "structure": {"cell": {"a": 12.991, "b": 13.84, "c": 7.195}, "sites": [["Nb", "4c", 0.0827, 0.2457, 0.4394], ["Nb", "4c", 0.2093, 0.748, 0.4314], ["P", "4c", 0.0571, 0.6539, 0.1226], ["S", "4c", 0.0601, 0.6187, 0.3997], ["S", "4c", 0.0663, 0.8128, 0.6464], ["S", "4c", 0.0655, 0.8765, 0.3901], ["S", "4c", 0.0716, 0.5327, 0.9455], ["S", "4c", 0.0736, 0.2718, 0.0804], ["S", "4c", 0.1508, 0.357, 0.6815], ["S", "4c", 0.1704, 0.1074, 0.596], ["S", "4c", 0.1902, 0.7238, 0.0713], ["S", "4c", 0.2001, 0.3869, 0.4196], ["S", "4c", 0.2211, 0.1325, 0.3328]], "relaxed_in": "r²SCAN+rVV10", "starting_structure": "a measured one from the Crystallography Open Database"}, "values": {"host_band_gap_eV": 3.01, "stable_charges": [1, 0, -1], "transition_levels": [{"charges": "+1/0", "above_valence_band_eV": 0.32, "below_conduction_band_eV": 2.69}, {"charges": "0/-1", "above_valence_band_eV": 2.55, "below_conduction_band_eV": 0.46}]}, "ground_state": {"method": "r²SCAN+rVV10", "program": "our DFT code", "energy_above_hull_meV_per_atom": 0, "magnetic_order": "none"}, "notes_on_the_results": {"notes": ["From another starting structure this defect rearranged the whole cell, so a lower form exists, its energies are upper limits, and its levels may be wrong.", "Charges from +2 to −2 were calculated, in a supercell of 104 atoms whose images lie 14.4 Å apart. There, at one mean-value k-point, away from Γ, VASP relaxed ten defect structures with PBEsol, and then, with r²SCAN+rVV10, the best at each charge that the defect held. A relaxation stops, often at its first step in the second functional, once it is predicted to gain under 4 meV more in the first or 8 meV in the second, and that gain is counted. One that runs out of steps may have up to 50 meV left. The size correction (after Kumagai and Oba) uses a static permittivity of 4.8 to 7.5 by axis. Of three sites it is on the one that is lowest at a charge of 0, by 0.15 and 0.44 eV in PBEsol. Its other charges were started only there, and on another site its levels may differ. Of the ten sites that S has, only three were calculated.", "As the Fermi level rises through the gap, the defect's charge goes from +1 to 0, then −1. (+1/0) lies 0.32 eV above the valence-band top and 2.69 eV below the conduction-band bottom. (0/−1) lies 2.55 eV above the valence-band top and 0.46 eV below the conduction-band bottom.", "Counting from the valence-band top, the study from r²SCAN+rVV10's energies, in HSE06's gap of 2.4 eV, has (0/−1) at 2.14 eV. That puts (0/−1) 0.22 eV below HSE06's conduction-band bottom.", "At a charge of 0, its nearest S (at first 2.03 Å away) moves about 0.5 Å inwards. At a charge of −1, with one unpaired electron and 70% of the atoms' spin on one Nb, its nearest S (at first 2.03 Å away) moves about 0.5 Å inwards. At a charge of +1, with one unpaired electron and 84% of the atoms' spin on two Nb, its nearest S (at first 2.03 Å away) moves about 0.55 Å inwards.", "At a charge of +1, DD-RSH-CAM leaves a force of 1.2 eV/Å, net of any in the perfect cell, on an atom, so that state might gain up to some tenths of an eV by relaxing.", "In the study in r²SCAN, the last electron at a charge of −1 is bound hardly more deeply, if at all, than one that traps itself in the perfect crystal, which gains 0.27 eV with its self-interaction avoided. So it may belong or pass to the host, and that charge may not be stable.", "The remark that a lower form exists rests on a run at a charge of −4, beyond the charges that were calculated here. So a further charge may be stable, but that doesn't show a lower form at any of these."]}, "run_times": {"this_property": ["Our DFT code, r²SCAN DFPT permittivity and Born charges with their ground state (52 atoms, 16 k-points, further k-points of its own for the field's response): 6 s on one H100 GPU.", "Our DFT code, RPA@r²SCAN dielectric matrix at one q-point with its ground state (52 atoms, 2 k-points, 5,396 empty bands, 100 eV screening cutoff): 49 min on 16 vCPUs (AMD EPYC).", "Our DFT code, DD-RSH-CAM single point (52 atoms, 4 k-points): 4.2 min on 32 vCPUs (AMD EPYC).", "Our DFT code, DD-RSH-CAM's screened stand-in single point with band energies (52 atoms, 4 k-points, bands at 3 k-points): 9.2 min on 32 vCPUs (AMD EPYC).", "Our DFT code, r²SCAN single point (52 atoms, 8 k-points): 29 s on 4 vCPUs (Intel Xeon 6975P-C).", "Our DFT code, r²SCAN single point (52 atoms, 32 k-points): 21 s on 16 vCPUs (AMD EPYC).", "Our DFT code, r²SCAN single point with band energies, 2 runs (52 atoms, 8 k-points): 4 s (bands at 36 k-points) and 5 s (bands at 52 k-points) on one H100 GPU.", "Our DFT code, r²SCAN single point with band energies, 4 runs (52 atoms): from 34 s (16 k-points, bands at 4 k-points) to 1.9 min (8 k-points, bands at 8 k-points) on 4 vCPUs, summing to 4.8 min.", "Our DFT code, HSE06 single point with band energies (52 atoms, 4 k-points, bands at 3 k-points): 6.0 min on 32 vCPUs (AMD EPYC).", "Our DFT code, r²SCAN DFPT Γ-point phonons, permittivity and Born charges with their ground state (52 atoms, 16 k-points, further k-points of its own for the field's response): 8.5 min on 16 vCPUs (AMD EPYC).", "pydefect, finite-size charge corrections, 13 runs: 2 to 5 s each on 4 vCPUs, summing to 44 s.", "Its runs, timed or not, include those on the perfect crystal, and the semilocal search for the defect's structures."]}}